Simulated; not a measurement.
{"formula": "BiMn2O6", "space_group": "P-31m", "property": "effective masses", "method": {"name": "r²SCAN+U without spin–orbit coupling or phonons, as the bare bands' conductivity masses, averaged over each edge's carriers at 300 K", "program": "The DFT code and BoltzTraP2 26.3.1", "known_error": "We have no test on magnets, whose masses depend strongly on the functional and the U."}, "notes": ["A carrier's mass is the harmonic mean over directions.", "The distance to the next band is the least at one k-point, among the states within 0.1 eV of the edge.", "Spin–orbit coupling on its heavy atoms can change the masses markedly.", "The moments are held in their order, which a real crystal may have lost at 300 K. Another order, even of nearly the same energy, can halve or double a heavy mass.", "These masses can depend strongly on the U, and with the same U two codes differed by a quarter in one of our tests. Real carriers in such a crystal may hop as small polarons, which are left out.", "The remaining notes are on the crystal's structure and ground state.", "In our tests on oxides, the gap in r²SCAN with a U missed measured ones by 0.5 eV on average, and was about as often too wide as too narrow.", "r²SCAN+U can choose the wrong magnetic order, or give one to a crystal that really has none."], "caution": "Some of these results are doubtful; see the notes after them.", "values": {"electron_mass_mₑ": 2.3, "electron_masses_by_direction_mₑ": {"in the ab plane": 2.1, "along c": 2.7}, "electron_density_of_states_mass_mₑ": 2.9, "effective_density_of_conduction_states_at_300_K_per_cm3": 1.3e+20, "distance_to_the_next_conduction_band_of_its_spin_eV": 0.25, "hole_mass_mₑ": 2.7, "hole_masses_by_direction_mₑ": {"in the ab plane": 2.2, "along c": 4.4}, "hole_density_of_states_mass_mₑ": 7.5, "effective_density_of_valence_states_at_300_K_per_cm3": 5.1e+20, "distance_to_the_next_valence_band_of_its_spin_eV": 0.16}, "structure": {"cell": {"a": 4.956, "c": 9.423}, "sites": [["Bi", "1a", 0, 0, 0], ["Bi", "1b", 0, 0, 0.5], ["Mn", "4h", "1/3", "2/3", 0.2579], ["O", "6k", 0.3538, 0, 0.3701], ["O", "6k", 0.3807, 0, 0.8508]], "relaxed_in": "r²SCAN+U (U = 1.7 eV on Mn)", "starting_structure": "a calculated one from the Alexandria database"}, "ground_state": {"method": "r²SCAN+U", "program": "dft", "energy_above_hull_meV_per_atom": 0, "magnetic_order": "antiferromagnetic"}, "notes_on_the_results": {"notes": ["The gap of these bands, 0.46 eV, is well under HSE06's, 0.96, but HSE06 can overstate the gaps of such compounds, so either may be the nearer.", "The real crystal may be a metal, without these band edges.", "The magnetic cell is twice as large as the crystal's primitive cell. That folds the bands, so the next band can be the same one, brought from another wavevector.", "The remaining notes are on the crystal's structure and ground state.", "The crystal's relaxation began in space group P-31m with 9 atoms in the primitive cell, and didn't keep that symmetry.", "Against the structure on which the magnetic orders were first compared, the lowest one's relaxation shifts atoms by up to 0.12 Å.", "The ground state's band edges weren't searched for again with spin–orbit coupling, so its gap with that may be too wide."]}, "run_times": {"this_property": ["r²SCAN+U single point with band energies, 7 runs (36 atoms, 300 k-points, spin-polarised): from 34 s (bands at 1 k-point) to 3.1 min (bands at 320 k-points) on 16 vCPUs (AMD EPYC), summing to 11 min.", "BoltzTraP2, band interpolation and Boltzmann transport (36 atoms, 8 bands, 420 irreducible k-points): 15 s on 4 vCPUs (AMD EPYC).", "Together these used 3.0 vCPU-hours."]}}